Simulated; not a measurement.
{"formula": "YP5", "space_group": "P2_1/m", "property": "point defect", "of": {"defect": "Se on P's site", "site": ["P", "4f", 0.2881, 0.5287, 0.4035]}, "method": {"name": "r²SCAN supercell at one k-point, searched from several starting structures in PBEsol, corrected for its size, and set against HSE06's band edges", "program": "VASP 6.6.1, with our DFT code for the band edges and the permittivity, and pydefect 0.10.1 for the correction", "known_error": "Twenty donors' levels were 0.15 eV from measured ones on average, but the seven deeper than 0.1 eV were 0.4 off and the worst 1.4; formation energies were 0.5 eV off for Schottky and Frenkel pairs, nearly all in halides, and a like calculation of neutral oxygen vacancies was 0.8 eV off."}, "notes": ["Only the nearest neighbours are listed, so longer bonds may be left out."], "caution": "Some of these results are doubtful; see the notes after them.", "structure": {"cell": {"a": 4.97, "b": 9.419, "c": 5.367, "beta": 102.24}, "sites": [["Y", "2e", 0.003, 0.25, 0.3475], ["P", "2e", 0.2809, 0.25, 0.8936], ["P", "4f", 0.2881, 0.5287, 0.4035], ["P", "4f", 0.3847, 0.5919, 0.0456]], "relaxed_in": "r²SCAN", "starting_structure": "a calculated one from the Materials Project"}, "values": {"host_band_gap_eV": 0.71, "stable_charges": [1, 0], "further_charges_may_be_stable": true, "transition_levels": [{"charges": "+1/0", "above_valence_band_eV": 0.67, "below_conduction_band_eV": 0.04, "kind": "shallow donor"}], "formation_energy_with_fermi_level_at_valence_band_top_eV": {"+1": 0.58, "0": 1.25}, "formation_energy_with_fermi_level_in_mid_gap_eV": 0.94, "growth_for_these_energies": {"favours_the_defect": "most", "chemical_potentials_from_elements_at_0_K_eV": {"Se": -1.04, "P": 0.0}, "in_equilibrium_with": ["elemental P", "solid Y₂Se₃ from the Materials Project"]}}, "ground_state": {"method": "r²SCAN", "program": "our DFT code", "energy_above_hull_meV_per_atom": 0, "magnetic_order": "none"}, "notes_on_the_results": {"notes": ["Charges from +1 to −1 were calculated, in a supercell of 48 atoms whose images lie 10.2 Å apart. There, at one mean-value k-point, away from Γ, VASP relaxed eleven defect structures with PBEsol, and then, with r²SCAN, the best at each charge that the defect held. A relaxation stops, often at its first step in the second functional, once it is predicted to gain under 4 meV more in the first or 8 meV in the second, and that gain is counted. One that runs out of steps may have up to 50 meV left. The size correction (after Kumagai and Oba) uses a static permittivity of 12.4 to 14.7 by axis. Of three sites it is on the one that is lowest at a charge of +1, by 0.01 and 0.95 eV in PBEsol. Its other charges were started only there, and on another site its levels may differ.", "Aligned by the mean electrostatic potential, HSE06's valence-band top lies 0.30 eV below r²SCAN's, and its conduction-band bottom 0.07 eV above r²SCAN's, whose gap is 0.34 eV with the supercell's settings. Unless it is said below, a deep level stays put while those edges move, so its depth changes by that edge's shift.", "The level (+1/0) is shallow: no deeper state of its electron was found by a search that began in PBEsol, and a hydrogen-like model with a calculated band mass of 0.49 free-electron masses binds it by roughly 0.038 eV.", "At a charge of +1, it has 2 P at 2.28 to 2.35 Å, where P had 2 P at 2.16 to 2.21 Å.", "At a charge of −1 the extra electrons spread widely from each of the search's usual starting structures that settled in PBEsol, whose conduction band lies too low. So four distorted starting structures were relaxed again at a k-point where that band lies 0.44 eV higher. None gave a settled structure with those electrons localised in the gap. A DX centre isn't ruled out.", "With the Fermi level at the valence-band top, the formation energy is 2.68 eV at a charge of −1. By these runs that charge is never stable, and in a larger cell the defect may not keep it.", "The remaining notes are on the crystal's structure and ground state.", "In r²SCAN, a gap as narrow as this crystal's is often half the real one, or less."]}, "run_times": {"this_property": ["Our DFT code, r²SCAN single point (12 atoms, 40 k-points): 6 s on 4 vCPUs (AMD EPYC).", "Our DFT code, HSE06 single point with band energies (12 atoms, 72 k-points, bands at 2 k-points): 1.7 min on 16 vCPUs (AMD EPYC).", "Our DFT code, r²SCAN single point with band energies (12 atoms, 90 k-points, bands at 4 k-points): 12 s on 4 vCPUs (AMD EPYC).", "Our DFT code, r²SCAN DFPT Γ-point phonons, permittivity and Born charges with their ground state (12 atoms, 108 k-points, further k-points of its own for the field's response): 1.8 min on 16 vCPUs (AMD EPYC).", "pydefect, finite-size charge corrections, 10 runs: 2 to 3 s each on 4 vCPUs, summing to 22 s.", "Its runs, timed or not, include those on the perfect crystal, and any on an element, but not those behind its hull of competing phases."]}}